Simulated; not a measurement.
{"formula": "Sr2ZnSbN", "space_group": "P2_1/m", "property": "surface energy and band edges", "of": {"face": "(1 0 -1)", "termination": "Sb, with Sr at 0.95 Å beneath it as cut"}, "method": {"name": "r²SCAN+rVV10 on a slab, with HSE06 for the band edges that are marked so", "program": "dft", "known_error": "In our tests on ten faces, ionisation energies were on average 0.4 eV off in HSE06 and 0.8 in r²SCAN, and up to 1.1 and 1.7 too low (MgO), and seven faces' affinities 0.3 and 0.4 eV off on average, and up to 0.9 and 1.2; the surface energy is untested."}, "notes": ["The band edges are the crystal's own, and leave out the face's states in the gap.", "The cut breaks 15.3 Sr–Sb (3.46 to 3.47 Å) bonds per nm², for the two new faces together.", "The slab is bare and stoichiometric. A learned potential (PET-OMat) chose its cut and starting positions, from which r²SCAN+rVV10 relaxed it, with its middle held. A reconstruction may have been missed.", "The values leave out spin–orbit coupling.", "The remaining notes are on the crystal's structure and ground state.", "Without spin–orbit coupling, a narrow gap in r²SCAN+rVV10 of a compound of Sb, Te, Hg or Tl can be too wide as well as too narrow."], "structure": {"cell": {"a": 7.069, "b": 4.184, "c": 8.776, "beta": 108.42}, "sites": [["Sr", "2e", 0.1888, 0.25, 0.3687], ["Sr", "2e", 0.1959, 0.25, 0.9686], ["Zn", "2e", 0.5506, 0.25, 0.7585], ["Sb", "2e", 0.68, 0.25, 0.3011], ["N", "2e", 0.8327, 0.25, 0.8316]], "relaxed_in": "r²SCAN+rVV10", "starting_structure": "a calculated one from the Alexandria database", "slab": {"atoms": 30, "thickness_A": 18.8, "surface_cell": {"a": 4.18, "b": 9.37, "gamma": 90.0}}}, "values": {"surface_energy_J_per_m2": 0.83, "ionisation_energy_eV": 3.56, "electron_affinity_eV": 2.9, "ionisation_energy_hse06_eV": 3.69, "electron_affinity_hse06_eV": 2.67, "gap_at_face_eV": 0.22, "filled_surface_states_above_valence_top_eV": 0.22, "empty_surface_states_below_conduction_bottom_eV": 0.21, "tensile_surface_stress_averaged_over_directions_N_per_m": -0.2, "outer_atoms_move_out_from_slab_middle_A": {"Sb": -0.12}}, "ground_state": {"method": "r²SCAN+rVV10", "program": "dft", "energy_above_hull_meV_per_atom": 0, "magnetic_order": "none"}, "run_times": {"this_property": ["The learned potential PET-OMat, first guess at the structure, which DFT may not use (10 atoms): 8 s on 4 vCPUs (Intel Xeon).", "The learned potential PET-OMat, screening and relaxations of candidate slabs, 3 runs (at most 128 atoms): from 29 s (1 face) to 4.2 min (14 faces) on 16 vCPUs (AMD EPYC), summing to 5.3 min.", "r²SCAN+rVV10 relaxation in a fixed cell, 6 runs (cell with vacuum): from 30 s (20 atoms, 18 k-points, 6 steps) to 51 s (30 atoms, 24 k-points, 2 steps) on 16 vCPUs (Intel Xeon), summing to 4.2 min.", "r²SCAN+rVV10 single point, 7 runs: from 10 s (10 atoms, 168 k-points) to 51 s (30 atoms, 28 k-points, cell with vacuum) on 16 vCPUs (Intel Xeon), summing to 3.4 min.", "r²SCAN+rVV10 single point, 5 runs: from 21 s (10 atoms, 126 k-points) to 36 s (20 atoms, 12 k-points, cell with vacuum) on 4 vCPUs (Intel Xeon), summing to 2.4 min.", "r²SCAN+rVV10 single point with band energies, 3 runs (30 atoms, cell with vacuum): from 60 s to 67 s (both of those: 28 k-points, bands at 26 k-points) on 16 vCPUs (Intel Xeon), summing to 3.1 min.", "r²SCAN+rVV10 single point with band energies, 2 runs (10 atoms, 72 k-points, bands at 1 k-point): 10 to 20 s each on 4 vCPUs (Intel Xeon).", "HSE06 single point with band energies (10 atoms, 72 k-points, bands at 1 k-point): 31 s on 16 vCPUs (Intel Xeon).", "HSE06 single point, 3 runs (20 atoms, cell with vacuum): from 38 s (8 k-points) to 65 s (12 k-points) on 16 vCPUs (Intel Xeon), summing to 2.4 min.", "Together these used 5.3 vCPU-hours.", "These runs were for 3 cuts of its faces together."]}}